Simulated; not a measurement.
{"formula": "KB5O6(OH)4·2H2O", "space_group": "Aea2", "property": "Seebeck coefficient against doping and temperature", "of": {"carriers": "electrons"}, "method": {"name": "Boltzmann equation at a constant relaxation time, on HSE06's bands with spin–orbit coupling, as our own script fitted them to its levels and r²SCAN's", "program": "The DFT code and BoltzTraP2 26.3.1", "known_error": "In our only tests with gaps over 1 eV in r²SCAN, on three oxides and TiCoSb, whose gaps reach 2.2 eV, it fell short of all 14 measured coefficients, typically by a third. Our checks add no k-points between the lines that a note describes, so a value can occasionally be off by several times what they show, above all where many bands cross near an edge, as in a supercell."}, "notes": ["Each mass is that of one parabolic band with as many electrons and the same conductivity or Seebeck coefficient.", "The values without an axis are for grains of all orientations side by side.", "While one sign of carrier conducts, the coefficient depends on how the relaxation time changes with energy, and not on its length. The second set of values has scattering in proportion to the density of states, which in doped crystals missed measurements by more, nearly always falling short, and sometimes had the wrong sign.", "The highest power factor is sought among the dopings of 10¹⁷ to 10²¹ per cm³ that give the coefficient the carriers' own sign, and leave the Fermi level within 0.5 eV of the gap.", "Doping only moves the Fermi level in the static crystal's bands, which is crude at 10²¹ per cm³. Phonon drag and polarons are left out, and whether the crystal can be so doped or so heated isn't calculated.", "The remaining notes are on the crystal's structure and ground state.", "The gap in r²SCAN+rVV10 is typically 20 to 30% too narrow, by our tests."], "caution": "The crystal's structure or ground state is in some doubt; see the notes after the results.", "structure": {"cell": {"a": 10.951, "b": 11.071, "c": 8.826}, "sites": [["K", "4a", 0, 0, -0.0017], ["H", "8b", 0.0119, 0.2427, 0.2699], ["H", "8b", 0.0237, 0.3566, 0.1639], ["H", "8b", 0.1609, 0.1721, 0.7295], ["H", "8b", 0.251, 0.3147, 0.1442], ["B", "4a", 0, 0, 0.4025], ["B", "8b", 0.1909, 0.0949, 0.3071], ["B", "8b", 0.2067, 0.4454, 0.9996], ["O", "8b", 0.0145, 0.1736, 0.7571], ["O", "8b", 0.0672, 0.0855, 0.3051], ["O", "8b", 0.0836, 0.4305, 1.0003], ["O", "8b", 0.215, 0.3851, 0.5917], ["O", "8b", 0.2379, 0.0268, 0.9031], ["O", "8b", 0.2486, 0.1742, 0.2135]], "relaxed_in": "r²SCAN+rVV10", "starting_structure": "a calculated one from the Materials Project"}, "values": {"net_doping_per_cm3": [1e+18, 1e+19, 1e+20, 1e+21], "seebeck_coefficient_microvolt_per_K": {"300 K": [-427, -234, -81, null], "600 K": [-517, -321, -141, null], "900 K": [-570, -373, -186, null]}, "seebeck_coefficient_with_scattering_by_density_of_states_microvolt_per_K": {"300 K": [-382, -193, -57, null], "600 K": [-471, -276, -106, null], "900 K": [-523, -326, -144, null]}, "seebeck_coefficient_by_axis_microvolt_per_K": {"a": {"300 K": [null, null, -81, null], "600 K": [-517, -320, -141, null], "900 K": [-570, -373, -185, null]}, "b": {"300 K": [-427, -234, -81, null], "600 K": [-517, -321, -141, null], "900 K": [-570, -373, -185, null]}, "c": {"300 K": [-427, -234, -82, null], "600 K": [-518, -322, -142, null], "900 K": [-571, -374, -186, null]}}, "conductivity_over_relaxation_time_1e18_per_ohm_m_s": {"300 K": [0.047, 0.47, 4.6, null], "600 K": [0.046, 0.46, 4.5, null], "900 K": [0.045, 0.45, 4.5, null]}, "conductivity_over_relaxation_time_by_axis_1e18_per_ohm_m_s": {"a": {"300 K": [null, null, 4.2, null], "600 K": [0.042, 0.42, 4.1, null], "900 K": [0.041, 0.41, 4.1, null]}, "b": {"300 K": [0.049, 0.49, 4.8, null], "600 K": [0.048, 0.48, 4.8, null], "900 K": [0.047, 0.47, 4.7, null]}, "c": {"300 K": [0.049, 0.48, 4.8, null], "600 K": [0.048, 0.48, 4.8, null], "900 K": [0.047, 0.47, 4.7, null]}}, "fermi_level_above_the_conduction_band_bottom_eV": {"300 K": [-0.06, 0.0, 0.13, null], "600 K": [-0.18, -0.06, 0.11, null], "900 K": [-0.32, -0.14, 0.08, null]}, "conductivity_mass_in_electron_masses": {"300 K": [0.6, 0.6, 0.61, null], "600 K": [0.61, 0.61, 0.62, null], "900 K": [0.62, 0.62, 0.63, null]}, "seebeck_mass_in_electron_masses": {"300 K": [0.59, 0.6, 0.61, null], "600 K": [0.6, 0.6, 0.6, null], "900 K": [0.6, 0.61, 0.61, null]}, "highest_power_factor_over_relaxation_time_1e10_W_per_m_K2_s": {"300 K": null, "600 K": 9.1, "900 K": 16}, "doping_at_that_power_factor_per_cm3": {"300 K": null, "600 K": 1e+20, "900 K": 2e+20}, "seebeck_coefficient_at_that_power_factor_microvolt_per_K": {"300 K": null, "600 K": -134, "900 K": -134}, "gap_of_these_bands_eV": 7.57}, "ground_state": {"method": "r²SCAN+rVV10", "program": "dft", "energy_above_hull_meV_per_atom": 6, "magnetic_order": "none"}, "notes_on_the_results": {"notes": ["The bands are r²SCAN's, corrected by a fit to HSE06's own levels at 35 k-points. Near the edges the fit misses a point that is left out of it by about 1 meV, on average.", "The bands have a gap of 7.57 eV, against a gap of 6.39 eV in r²SCAN with spin–orbit coupling.", "Within 0.3 eV of their bottom, the conduction bands have minima at Γ (one valley).", "The sums count the calculated bands' states within 1.2 eV of the band edges, with BoltzTraP2's limit on the Fermi function's argument (fd._FD_XMAX) set to 60. For the second set, our script finds the mean squared velocity at each energy in bins of 0.005 meV, on up to eight randomly shifted k-meshes.", "BoltzTraP2 interpolated the bands from 160 k-points that symmetry leaves distinct, and misses further points near the edges by about 1 meV. The crystal's lattice planes lie up to 11.0 Å apart, so each k-point near a band edge was put on a line of 12 across the zone, at right angles to those planes. As a check, the sums were repeated with lines of half as many, and with a Fourier series that is smoother from one line to the next, each time with other random shifts. That changes the given tables of Seebeck coefficients and conductivities by 4% or less, with a coefficient's size taken as at least 86 μV/K and at most 500. Any that it changes by over 5%, or doesn't give, is null, as is an axis's coefficient wherever its conductivity is. So is any mass or power factor that rests on one, or itself changes by over 10%, or whose best doping isn't settled.", "A Seebeck coefficient is also null where the Fermi level would lie over 0.5 eV beyond the gap, which wasn't calculated.", "The remaining notes are on the crystal's structure and ground state.", "Learned potentials relaxed some other structures of this formula and put them higher, and DFT didn't calculate them, so one may still be lower."]}, "run_times": {"this_property": ["r²SCAN single point (52 atoms, 24 k-points): 31 s on 4 vCPUs (AMD EPYC).", "r²SCAN single point (52 atoms, 96 k-points): 21 s on 16 vCPUs (AMD EPYC).", "r²SCAN single point with band energies, 2 runs (52 atoms, 24 k-points): 9 s (bands at 4 k-points) and 28 s (bands at 42 k-points) on 16 vCPUs (AMD EPYC).", "r²SCAN+SOC single point with band energies, 4 runs (52 atoms, 24 k-points): from 38 s (bands at 8 k-points) to 2.2 min (bands at 56 k-points) on 16 vCPUs (Intel Xeon), summing to 5.1 min.", "Gaussian-process model of a hybrid's correction to the bands, 3 runs: 1 to 2 s each on 4 vCPUs (AMD EPYC), summing to 5 s.", "HSE06+SOC single point with band energies, 4 runs (52 atoms, 8 k-points, light settings): from 3.8 min (bands at 6 k-points) to 7.2 min (bands at 9 k-points) on 32 vCPUs (Intel Xeon), summing to 20 min.", "r²SCAN+SOC single point with band energies, 2 runs (52 atoms, 24 k-points, bands at 51 k-points): 2.8 to 5.3 min each on 16 vCPUs (Intel Xeon).", "BoltzTraP2, band interpolation and Boltzmann transport, 3 runs (52 atoms, 52 bands): from 28 s (160 irreducible k-points) to 32 s (95 irreducible k-points) on 4 vCPUs (AMD EPYC), summing to 91 s.", "BoltzTraP2, band interpolation and search for valleys (52 atoms, 52 bands, 64 irreducible k-points): 1 s on 4 vCPUs (AMD EPYC).", "Together these used 15 vCPU-hours."]}}